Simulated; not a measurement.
{"formula": "BaYCuTe2Se", "space_group": "Cmcm", "property": "point defect", "of": {"defect": "La on Ba's site"}, "method": {"name": "r²SCAN+rVV10 supercell at one k-point, searched from several starting structures in PBEsol, corrected for its size, and set against HSE06's band edges", "program": "VASP 6.6.1, with our DFT code for the band edges and the permittivity, and pydefect 0.10.1 for the correction"}, "notes": ["Charges from +1 to −1 were calculated, in a supercell of 48 atoms whose images lie 9.8 Å apart. There, at one mean-value k-point, away from Γ, VASP relaxed ten defect structures with PBEsol, and then, with r²SCAN+rVV10, the best at each charge that the defect held. A relaxation stops, often at its first step in the second functional, once it is predicted to gain under 4 meV more in the first or 8 meV in the second, and that gain is counted. One that runs out of steps may have up to 50 meV left. The size correction (after Kumagai and Oba) uses a static permittivity of 13.5 to 15.3 by axis.", "Only the nearest neighbours are listed, so longer bonds may be left out.", "The remaining notes are on the crystal's structure and ground state.", "r²SCAN+rVV10 puts Cu's and Ag's filled d levels too high, so such a compound's gap is typically 0.6 to 1.1 eV too narrow, and can close.", "With spin–orbit coupling a gap in r²SCAN+rVV10 is usually too narrow, so it needn't be nearer the real one than the gap without."], "caution": "Some of these results are doubtful; see the notes after them.", "values": {"host_band_gap_eV": 1.27, "stable_charges": [1, 0], "transition_levels": [{"charges": "+1/0", "above_valence_band_eV": 1.24, "below_conduction_band_eV": 0.03, "kind": "shallow donor"}], "formation_energy_with_fermi_level_at_valence_band_top_eV": {"+1": -0.17, "0": 1.07}, "formation_energy_with_fermi_level_in_mid_gap_eV": 0.46, "growth_for_these_energies": {"favours_the_defect": "most", "chemical_potentials_from_elements_at_0_K_eV": {"La": -4.3, "Ba": -3.93}, "in_equilibrium_with": ["elemental Cu", "solid BaYCuTe₃ from the Materials Project", "solid LaTe₂ from the Materials Project", "solid BaY₂Se₄ from the Materials Project"]}}, "structure": {"cell": {"a": 4.327, "b": 14.663, "c": 10.849}, "sites": [["Ba", "4c", 0, 0.2693, 0.25], ["Y", "4a", 0, 0, 0], ["Cu", "4c", 0, 0.5293, 0.25], ["Te", "8f", 0, 0.3595, 0.5609], ["Se", "4c", 0, 0.9383, 0.25]], "relaxed_in": "r²SCAN+rVV10", "starting_structure": "a calculated one from the Open Quantum Materials Database"}, "ground_state": {"method": "r²SCAN+rVV10", "program": "our DFT code", "energy_above_hull_meV_per_atom": 0, "magnetic_order": "none"}, "notes_on_the_results": {"notes": ["Aligned by the mean electrostatic potential, HSE06's valence-band top lies 0.40 eV below r²SCAN+rVV10's, and its conduction-band bottom 0.06 eV above r²SCAN+rVV10's, whose gap is 0.80 eV with the supercell's settings. These values leave out spin–orbit coupling, which narrows the ground state's gap by 0.14 eV. Unless it is said below, a deep level stays put while those edges move, so its depth changes by that edge's shift.", "The level (+1/0) is shallow: no deeper state of its electron was found by a search that began in PBEsol, and a hydrogen-like model with a calculated band mass of 0.46 free-electron masses binds it by roughly 0.03 eV.", "At a charge of +1, it has 2 Se at 3.12 Å, 6 Te at 3.43 to 3.50 Å and 1 Cu at 3.67 Å, where Ba had 2 Se at 3.29 Å, 6 Te at 3.53 to 3.62 Å and 1 Cu at 3.81 Å.", "Where La has a partly filled d or f shell, its levels are less sure, since r²SCAN misplaces such a shell. At a charge of −1 the extra electrons spread widely from each of the search's usual starting structures that settled in PBEsol, whose conduction band lies too low. So four distorted starting structures were relaxed again at a k-point where that band lies 0.52 eV higher. None gave a settled structure with those electrons localised in the gap. A DX centre isn't ruled out.", "With the Fermi level less than 0.17 eV above the valence-band top its energy is below zero, so it would form until it had pushed the Fermi level back."], "on_the_method": {"known_error": "Twenty donors' levels were 0.15 eV from measured ones on average, but the seven deeper than 0.1 eV were 0.4 off and the worst 1.4; formation energies were 0.5 eV off for Schottky and Frenkel pairs, nearly all in halides, and a like calculation of neutral oxygen vacancies was 0.8 eV off."}}, "run_times": {"this_property": ["Our DFT code, r²SCAN single point, 2 runs (12 atoms): 13 s (48 k-points) and 18 s (120 k-points) on 4 vCPUs (AMD EPYC).", "Our DFT code, r²SCAN single point with band energies (12 atoms, 80 k-points, bands at 71 k-points): 13 s on 16 vCPUs (AMD EPYC).", "Our DFT code, r²SCAN single point with band energies (12 atoms, 80 k-points, bands at 15 k-points): 19 s on 4 vCPUs (AMD EPYC).", "Our DFT code, HSE06 single point with band energies (12 atoms, 60 k-points, bands at 2 k-points): 3.5 min on 16 vCPUs (Intel Xeon).", "Our DFT code, HSE06 single point (12 atoms, 60 k-points): 2.0 min on 16 vCPUs (Intel Xeon).", "Our DFT code, r²SCAN single point with band energies (12 atoms, 81 k-points, bands at 4 k-points): 17 s on 4 vCPUs (Intel Xeon).", "Our DFT code, r²SCAN DFPT Γ-point phonons, permittivity and Born charges with their ground state (12 atoms, 80 k-points, 240-point k-mesh for the density and further k-points of its own for the field's response): 2.9 min on 16 vCPUs (Intel Xeon).", "pydefect, finite-size charge corrections, 9 runs: 1 to 3 s each on 4 vCPUs (AMD EPYC), summing to 18 s.", "Its runs, timed or not, include those on the perfect crystal, and any on an element, but not those behind its hull of competing phases."]}}